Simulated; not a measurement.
{"title": "HCl breaking the Ge–O back bond of (*O)₃GeF, on α-cristobalite SiO₂(101) with 4.9 single silanols per nm²", "sort": "cleavage of a back bond", "process": "chemical etching, by neutral molecules or atoms in a vacuum, with no ions, light or solvent", "equation": "(*O)₃GeF + HCl(g) → (*O)₂GeClF + *OH", "notation": "A star marks an atom that is bound to the rest of the solid, a dot a dangling bond, and (g) one molecule or atom in the gas.", "surface": "α-cristobalite SiO₂(101) with 4.9 single silanols per nm². Ge took the place of the reacting Si atom. On the reacting Ge atom, F took the place of OH.", "molecules": ["HCl, hydrogen chloride"], "series": [{"series": "A molecule breaks one of a surface atom's bonds (the proton's relay: none; the surface: α-cristobalite SiO₂(101) with 4.9 single silanols per nm²; the site: 1; the bond: to *O (a back bond); the atom's end groups: F; the atom's bonds to the solid: 3; the reacting element: Ge)", "what_changes": "the etchant", "here": "HCl"}, {"series": "A molecule breaks one of a surface atom's bonds (the etchant: HCl; the proton's relay: none; the surface: α-cristobalite SiO₂(101) with 4.9 single silanols per nm²; the site: 1; the bond: to *O (a back bond); the atom's end groups: F; the atom's bonds to the solid: 3)", "what_changes": "the reacting element", "here": "Ge"}, {"series": "A molecule breaks one of a surface atom's bonds (the etchant: HCl; the proton's relay: none; the surface: α-cristobalite SiO₂(101) with 4.9 single silanols per nm²; the site: 1; the atom's end groups at first: F; the reacting element: Ge; the kind of bond: one to the solid; the earlier steps' gas: HF)", "what_changes": "the number of earlier steps on that atom", "here": "0, (*O)₃GeF, bond to *O (a back bond)"}], "method": {"slab": "The slab was cut from the bulk crystal, with two sheets of tetrahedra. Its lowest layers are held at the bulk's places, and their cut bonds are capped with H. Its top was annealed with the learned potential PET-MAD-S 1.6, and r²SCAN+rVV10 then chose among several forms. For this record DFT relaxed all but the 40 held atoms of the slab's 111 (GeSi₃₁H₁₅O₆₃F), in a periodic cell of 12.86 by 12.86 Å at 99° (1.63 nm²) that is 22.5 Å high. The cell's sides and the held atoms' places were set beforehand, with our DFT code, another plane-wave PAW code.", "dft": "Plane-wave PAW DFT in VASP 6.6.1, with a cutoff of 500 eV, the Γ point alone, Gaussian smearing of 0.01 eV and a dipole correction. Each gas is one molecule in a box, at the same cutoff. The PAW datasets are VASP's Cl_h, F_GW_new, Ge_d, H_GW, O_GW_new and Si, whose projectors are applied in real space on slabs. Structures were converged on r²SCAN+rVV10's own forces, to 0.03 eV/Å unless a doubt says otherwise, by our optimiser, in which a learned potential only chooses the next point. Each energy is then a single point from a fresh start, with its total moment held at a whole number. Where a closed shell on a slab had orbitals that polarise easily, or a narrow gap, a start with opposed moments was tried too, and a triplet if that won, if the gap was narrow or, in r²SCAN+rVV10, if one atom had filled and empty levels close together. A molecule with a small gap was tried at other total moments. Other methods began from r²SCAN+rVV10's moments, and on a slab kept an open shell's total. The lowest state is given, and that search can miss a lower one. The values in HSE06-D3(BJ), rev-vdW-DF2 and RPBE are such single points on r²SCAN+rVV10's structures, and not those methods' own minima or saddles. RPBE has no dispersion term, so can put a state that dispersion binds, as it does a large adsorbed molecule, far too high. Short launches in RPBE start each run, seed its spins, and print the charges of r²SCAN+rVV10's orbitals, which they then hold still. Their energies and forces, of which VASP can warn, aren't used. HSE06's exact exchange is on VASP's coarser grid (PRECFOCK = Fast), which by an estimate puts about 1% of such cases off by 0.02 to 0.05 eV, or over 10% of a small value.", "search": "Paths were searched with the potential PET-MAD (PET-MAD-S 1.6, learned from r²SCAN without spin), with D3(BJ) added. From 3 choices of reacting atoms it relaxed 179 poses with the bonds half made, tried to climb from 26 of them to saddles, and drove the bonds from 16 other starts, and found 16 paths, repeats included. 3 of the lowest paths were then tried in DFT. The record gives one that runs downhill from the gas if there is one, and otherwise the lowest, preferring those without side reactions. Each saddle has a negative curvature in DFT, and was followed down on both sides. A lower path, or another reaction altogether, may exist. Any barrier between the gas and the path's start wasn't searched for in DFT. Beside those counts, a second search from 40 new starts, with another learned potential, offered DFT one further path. The path that is given came from it. The lowest product was also sought by a second search, from new starts. Adsorbed forms were then sought again, by 266 relaxations on PET-MAD, this time also keeping those in which a proton passes to a base. DFT relaxed 1 of the new forms, which gave the adsorbed complex. That further search for adsorbed forms also began on O atoms within 5.8 Å of the reacting atom, as it did in only a few like steps.", "clusters": "A value “on a cluster” is the slab's in HSE06-D3(BJ), plus the named method's less HSE06-D3(BJ)'s on H6ClFGeO3Si, which is cut from each structure around the reacting atoms, with H on its 5 cut bonds. A gas is its own cluster. Those runs are PySCF's, all-electron and scalar-relativistic (X2C), with density fitting and no counterpoise correction. The functionals are in x2c-TZVPPall with added diffuse functions, and the VV10 and rVV10 terms are evaluated on densities that were converged without them. CCSD(T) is on restricted Hartree–Fock orbitals in x2c-TZVPPall, with a frozen core, and without the empty natural orbitals that MP2 and HSE06 hardly fill. MP2 adds those orbitals and the step to x2c-QZVPPall with diffuse functions, without extrapolating. Whatever the cluster leaves out, such as most of a molecule's binding by dispersion, stays the hybrid's. As a test of the cut, the change from r²SCAN+rVV10 to HSE06-D3(BJ) in the barrier differs by 0.03 eV between cluster and slab, or 3% of that value. In six steps of deposition, ωB97M-V's values on a cluster lay a mean 0.07 eV (6%) from its values on the whole slab in our DFT code, mostly binding more, and 0.19 eV (25%) for one adsorption.", "zero_point_terms": "They are harmonic, from the vibrations of 8 atoms at and around the reacting bonds, with all the others held. DFT's are from central differences of 0.03 Å, which soften the turning of an X–H, so that a free H₂'s or HF's reads up to about 200i cm⁻¹. "}, "known_errors": ["Where 17 saddles from the same search were set against experiments, mostly for small molecules on silicon and metals, r²SCAN+rVV10's energy from the gas was off by 0.38 eV on average (70% of their mean size), and too low in 16. Against seven measured activation energies of eliminations from silanes, halodisilanes and germanes in the gas, r²SCAN+rVV10 with zero-point terms was off by 0.18 eV on average (8%), and missed our mark on the changes between like reactions (0.28 eV off, or about 100% of their mean size). On those molecules ωB97M-V (7%) and CCSD(T) (5%) met our marks. The highest step of one atom's removal didn't predict the measured activation energies of eight whole etches of Si and SiO₂, and missed our mark. Three of those, all by halogens or their atoms, had a stage for which no path to a stable product was found, and the other five were off by 0.8 eV on average (about 80%). These checks, and any counts of repeated searches, are from calculations in our DFT code, another code. The quickest 26 of 28 steps that were searched afresh in both codes had the same sort of outcome, though in one a search found only a part of the path. Their r²SCAN+rVV10 barriers and other energies differed by a mean 0.018 eV (under 2%), and by at most 0.05 eV but for two reaction energies (0.13 and 0.28 eV), whose searches probably found different products. The other 2 weren't compared.", "In a random 44 steps with a whole barrier, a harder search from another seed moved that by a mean 0.04 eV (3%), and lowered no highest saddle by over 0.05 eV, but in two it found only a barrier 0.3 or 0.5 eV (5 or 48%) higher. Of eight with a partial or stray path, it lowered one by 1.05 eV (75% of those barriers' mean). Of 11 with no barrier, it gave a saddle in one. ", "Energies are electronic ones, extrapolated to no smearing, with no zero-point, thermal or entropy terms and no spin–orbit coupling. They hold for this slab and coverage, and the slab's size wasn't varied for this case.", "A lower adsorbed form may still lie nearby. "], "reacting_bonds": {"mechanism_searched": "The reacting Ge atom gains Cl, and the O atom from which it parts gains H.", "site_and_mechanism": "directly", "bonds_to_form": ["Ge81–Cl112", "O78–H113"], "bonds_to_break": ["Cl112–H113", "Ge81–O78"]}, "outcome": "One saddle was found on the path.", "values": [{"quantity": "barrier", "definition": "The energy of the saddle less that of the adsorbed complex. The path itself starts 0.20 eV above the latter, and no barrier between those two was calculated.", "eV": {"r²SCAN+rVV10": 0.99, "CCSD(T) on a cluster": 1.34, "HSE06-D3(BJ)": 1.1, "rev-vdW-DF2": 1.0, "RPBE": 1.13, "ωB97M-V on a cluster": 1.19}, "agreement": "The slab's 3 methods with dispersion span 0.11 eV, or 11% of r²SCAN+rVV10's value.", "zero_point_term_to_add_eV": {"r²SCAN+rVV10": 0.0}}, {"quantity": "saddle's energy from the gas", "definition": "The energy of the saddle less that of the reactants apart. It's negative where the saddle lies below the gas's level.", "eV": {"r²SCAN+rVV10": 0.49, "CCSD(T) on a cluster": 0.86, "HSE06-D3(BJ)": 0.61, "rev-vdW-DF2": 0.52, "RPBE": 0.97, "ωB97M-V on a cluster": 0.71}, "agreement": "The slab's 3 methods with dispersion agree on the sign, and span 0.12 eV, or 24% of r²SCAN+rVV10's value. RPBE, without dispersion, has the same sign as r²SCAN+rVV10.", "zero_point_term_to_add_eV": {"r²SCAN+rVV10": 0.06}}, {"quantity": "reverse barrier", "definition": "The energy of the saddle less that of the path's end.", "eV": {"r²SCAN+rVV10": 0.5, "CCSD(T) on a cluster": 0.69, "HSE06-D3(BJ)": 0.57, "rev-vdW-DF2": 0.48, "RPBE": 0.56, "ωB97M-V on a cluster": 0.66}, "agreement": "The slab's 3 methods with dispersion span 0.09 eV, or 18% of r²SCAN+rVV10's value.", "zero_point_term_to_add_eV": {"r²SCAN+rVV10": -0.08}}, {"quantity": "adsorption energy", "definition": "The energy of the adsorbed complex less that of the reactants apart. It's negative where the gas binds, before it reacts. Only places near the reacting sites were searched.", "eV": {"r²SCAN+rVV10": -0.5, "CCSD(T) on a cluster": -0.48, "HSE06-D3(BJ)": -0.49, "rev-vdW-DF2": -0.47, "RPBE": -0.16, "ωB97M-V on a cluster": -0.48}, "agreement": "The slab's 3 methods with dispersion agree on the sign, and span 0.03 eV, or 6% of r²SCAN+rVV10's value. RPBE, without dispersion, has the same sign as r²SCAN+rVV10.", "zero_point_term_to_add_eV": {"r²SCAN+rVV10": 0.05}}, {"quantity": "reaction energy", "definition": "The energy of the path's end less that of the reactants apart. It's negative where the step releases energy. The product is the minimum in which this path ends, and may not be the lowest.", "eV": {"r²SCAN+rVV10": -0.01, "CCSD(T) on a cluster": 0.17, "HSE06-D3(BJ)": 0.04, "rev-vdW-DF2": 0.04, "RPBE": 0.42, "ωB97M-V on a cluster": 0.05}, "agreement": "The slab's 3 methods with dispersion lie on both sides of zero, and span 0.05 eV.", "zero_point_term_to_add_eV": {"r²SCAN+rVV10": 0.13}}, {"quantity": "reaction energy to the lowest product found", "definition": "The same equation's energy, to the lowest product of a separate search over sites and conformers, which a learned potential proposed and DFT relaxed. No path to that product was calculated. This case's series take this value. Its route or site: directly. In it O57 is bonded to H113 and Si53; Ge81 is bonded to O85, F111, O78 and Cl112; Cl112 is bonded to Ge81; H113 is bonded to O57.", "eV": {"r²SCAN+rVV10": -0.42, "HSE06-D3(BJ)": -0.37, "rev-vdW-DF2": -0.36, "RPBE": 0.09}, "agreement": "The slab's 3 methods with dispersion agree on the sign, and span 0.06 eV, or 14% of r²SCAN+rVV10's value. RPBE, without dispersion, has the opposite sign to r²SCAN+rVV10."}], "rate_constants": {"about": "log₁₀ of rates in s⁻¹ over one saddle at one site, by harmonic transition-state theory. Each takes its method's energies, and r²SCAN+rVV10's quantum vibrations of the atoms that the zero-point terms cover, with those under 50 cm⁻¹ raised to that. The spread is that of the methods with dispersion. It isn't the whole error, since tunnelling, other paths, anharmonic motion and the other atoms' entropy are left out. None is given where a barrier is too low for the theory, or from a molecule that the method binds by under 3kT. They haven't been checked against measurements, and aren't rates of growth or etching.", "tables": [{"of": "From the gas over the saddle. It's for a free site and an ideal gas at 1 Torr, and holds while adsorbed molecules mostly desorb again. None is given where they would mostly fill the site.", "rates": [{"celsius": 25, "log10_per_second": {"r²SCAN+rVV10": -6.5, "CCSD(T) on a cluster": -12.8, "HSE06-D3(BJ)": -8.6, "rev-vdW-DF2": -7.2, "RPBE": -14.7, "ωB97M-V on a cluster": -10.3}, "spread_in_decades": 6.3}, {"celsius": 250, "log10_per_second": {"r²SCAN+rVV10": -2.7, "CCSD(T) on a cluster": -6.3, "HSE06-D3(BJ)": -3.9, "rev-vdW-DF2": -3.0, "RPBE": -7.4, "ωB97M-V on a cluster": -4.8}, "spread_in_decades": 3.6}, {"celsius": 600, "log10_per_second": {"r²SCAN+rVV10": -0.6, "CCSD(T) on a cluster": -2.7, "HSE06-D3(BJ)": -1.3, "rev-vdW-DF2": -0.8, "RPBE": -3.4, "ωB97M-V on a cluster": -1.9}, "spread_in_decades": 2.1}]}, {"of": "From the adsorbed complex over the saddle. The molecule can desorb instead, so this doesn't rank gases by how readily they react.", "rates": [{"celsius": 25, "log10_per_second": {"r²SCAN+rVV10": -4.6, "CCSD(T) on a cluster": -10.5, "HSE06-D3(BJ)": -6.5, "rev-vdW-DF2": -4.7, "RPBE": -7.0, "ωB97M-V on a cluster": -8.0}, "spread_in_decades": 5.9}, {"celsius": 250, "log10_per_second": {"r²SCAN+rVV10": 2.6, "CCSD(T) on a cluster": -0.8, "HSE06-D3(BJ)": 1.5, "rev-vdW-DF2": 2.5, "RPBE": null, "ωB97M-V on a cluster": 0.6}, "spread_in_decades": 3.4}, {"celsius": 600, "log10_per_second": {"r²SCAN+rVV10": 6.3, "CCSD(T) on a cluster": 4.3, "HSE06-D3(BJ)": 5.7, "rev-vdW-DF2": 6.3, "RPBE": null, "ωB97M-V on a cluster": 5.2}, "spread_in_decades": 2.0}]}, {"of": "Backwards from the path's end over the saddle.", "rates": [{"celsius": 25, "log10_per_second": {"r²SCAN+rVV10": 5.3, "CCSD(T) on a cluster": 2.1, "HSE06-D3(BJ)": 4.2, "rev-vdW-DF2": 5.6, "RPBE": 4.3, "ωB97M-V on a cluster": 2.5}, "spread_in_decades": 3.5}, {"celsius": 250, "log10_per_second": {"r²SCAN+rVV10": 8.3, "CCSD(T) on a cluster": 6.6, "HSE06-D3(BJ)": 7.7, "rev-vdW-DF2": 8.5, "RPBE": 7.8, "ωB97M-V on a cluster": 6.8}, "spread_in_decades": 1.9}, {"celsius": 600, "log10_per_second": {"r²SCAN+rVV10": 10.0, "CCSD(T) on a cluster": 8.9, "HSE06-D3(BJ)": 9.6, "rev-vdW-DF2": 10.1, "RPBE": 9.6, "ωB97M-V on a cluster": 9.0}, "spread_in_decades": 1.2}]}]}, "states": {"about": "All of these are r²SCAN+rVV10's, unless a key names another method. An atom's number is its place in the cell, and a bonded neighbour is any atom within about 1.3 times the sum of the covalent radii, which at a saddle can be a mere contact. Energies count from the surface before the step, with any arriving gas far away. An imaginary wavenumber is from DFT's curvature along a direction that the optimiser's model gave, so its size is roughly a lower limit. Stiff vibrations are the harmonic ones above 1300 cm⁻¹, of the atoms around the reacting bonds alone. A slab's gap and edges are those of the whole thin slab at its k-points, surface states and underside included, so they aren't the material's own. Where a molecule has no bound empty level, its LUMO is a state of its box. The dipole is the whole cell's, and is positive where its positive end is on top. Bader's charges are from VASP's smooth valence density, in basins that critic2 found, and in tests lay up to 0.23 e from those of our DFT code (about 6% of Si's, and 10% of H's). ", "in_order": [{"state": "the surface before the step", "is": "a minimum", "lengths_Å": {"Ge81–O78": 1.73}, "bonded_neighbours_Å": {"O78": "Si54 1.63, Ge81 1.73", "Ge81": "F111 1.71, O85 1.73, O57 1.73, O78 1.73"}, "bader_charges_e": {"O78": -1.45, "Ge81": 2.59}, "gap_eV": {"r²SCAN+rVV10": 6.29, "HSE06-D3(BJ)": 7.53}, "band_edges_from_the_vacuum_eV": {"r²SCAN+rVV10": {"highest_filled": -8.28, "lowest_empty": -1.99}, "HSE06-D3(BJ)": {"highest_filled": -9.2, "lowest_empty": -1.67}}, "dipole_e_Å": -0.12, "angles_deg": {"Ge81–O78–Si54": 132}}, {"state": "the arriving gas", "is": "a molecule of HCl", "lengths_Å": {"Cl112–H113": 1.28}, "stiff_vibrations_per_cm": [2979], "bonded_neighbours_Å": {"Cl112": "H113 1.28", "H113": "Cl112 1.28"}, "bader_charges_e": {"Cl112": -0.3, "H113": 0.3}, "homo_lumo_gap_eV": {"r²SCAN+rVV10": 7.79, "HSE06-D3(BJ)": 8.3}}, {"state": "the adsorbed complex", "is": "a minimum off the path, the lowest that was found with the gas whole, which may lie at another site", "energy_eV": -0.5, "lengths_Å": {"Cl112–H113": 1.31, "H113–O97": 1.79, "Cl112–H102": 2.3}, "stiff_vibrations_per_cm": [2527], "bonded_neighbours_Å": {"O97": "H101 0.97, Si73 1.64", "H102": "O98 0.97", "Cl112": "H113 1.31", "H113": "Cl112 1.31"}, "bader_charges_e": {"O97": -1.48, "H102": 0.68, "Cl112": -0.4, "H113": 0.39, "sum over the atoms from the gas": 0.0}, "gap_eV": {"r²SCAN+rVV10": 6.19, "HSE06-D3(BJ)": 7.23}, "dipole_e_Å": -0.29}, {"state": "the path's start", "is": "a minimum", "energy_eV": -0.3, "lengths_Å": {"Ge81–Cl112": 3.66, "O78–H113": 3.07, "Cl112–H113": 1.29, "Ge81–O78": 1.73}, "stiff_vibrations_per_cm": [2807], "bonded_neighbours_Å": {"O78": "Si54 1.62, Ge81 1.73", "Ge81": "F111 1.71, O85 1.73, O78 1.73, O57 1.74", "Cl112": "H113 1.29", "H113": "Cl112 1.29"}, "bader_charges_e": {"O78": -1.45, "Ge81": 2.59, "Cl112": -0.34, "H113": 0.34, "sum over the atoms from the gas": 0.0}, "gap_eV": {"r²SCAN+rVV10": 6.34, "HSE06-D3(BJ)": 7.38}, "dipole_e_Å": -0.19}, {"state": "the saddle", "is": "a saddle", "energy_eV": 0.49, "lengths_Å": {"Ge81–Cl112": 2.65, "O78–H113": 1.08, "Cl112–H113": 1.69, "Ge81–O78": 1.86}, "angles_deg": {"H113–Cl112–Ge81": 56, "O78–Ge81–Cl112": 69, "Cl112–H113–O78": 143, "Ge81–O78–H113": 93}, "stiff_vibrations_per_cm": [2002], "bonded_neighbours_Å": {"O78": "H113 1.08, Si54 1.68, Ge81 1.86", "Ge81": "F111 1.71, O85 1.72, O57 1.76, O78 1.86, Cl112 2.65", "Cl112": "H113 1.69, Ge81 2.65", "H113": "O78 1.08, Cl112 1.69"}, "bader_charges_e": {"O78": -1.43, "Ge81": 2.55, "Cl112": -0.62, "H113": 0.61, "sum over the atoms from the gas": -0.01}, "gap_eV": {"r²SCAN+rVV10": 4.96, "HSE06-D3(BJ)": 6.03}, "dipole_e_Å": -0.31}, {"state": "the path's end", "is": "a minimum", "energy_eV": -0.01, "lengths_Å": {"Ge81–Cl112": 2.11, "O78–H113": 0.97, "Cl112–H113": 3.44, "Ge81–O78": 2.57}, "stiff_vibrations_per_cm": [3723], "bonded_neighbours_Å": {"O78": "H113 0.97, Si54 1.63", "Ge81": "F111 1.73, O85 1.74, O57 1.75, Cl112 2.11", "Cl112": "Ge81 2.11", "H113": "O78 0.97"}, "bader_charges_e": {"O78": -1.49, "Ge81": 2.44, "Cl112": -0.5, "H113": 0.69, "sum over the atoms from the gas": 0.19}, "gap_eV": {"r²SCAN+rVV10": 5.92, "HSE06-D3(BJ)": 7.1}, "dipole_e_Å": -0.09}]}, "structures": {"about": "Positions in Å of the reacting groups and the atoms that hold them, with the vacuum along +z. The minima and saddles are r²SCAN+rVV10's. The slab is periodic in its plane, so two bonded atoms may be printed a cell apart.", "the path's start": "Si54 4.55 0.42 11.29; O57 7.25 -1.59 11.60; O78 5.68 0.54 12.46; Ge81 7.12 -0.35 12.81; O85 8.49 0.70 12.91; F111 6.93 -1.09 14.33; Cl112 6.22 2.14 15.34; H113 5.78 2.92 14.40", "the saddle": "Si54 4.51 0.38 11.26; O57 7.31 -1.51 11.61; O78 5.71 0.41 12.44; Ge81 7.25 -0.45 13.02; O85 8.57 0.65 12.95; F111 7.28 -1.62 14.27; Cl112 6.22 1.05 14.95; H113 5.57 0.91 13.39", "the path's end": "Si54 4.68 0.46 11.31; O57 7.45 -1.67 11.98; O78 5.90 0.71 12.37; Ge81 7.77 -0.71 13.41; O85 8.47 0.83 12.96; F111 9.03 -1.41 14.37; Cl112 6.26 -0.71 14.89; H113 6.43 1.51 12.26"}, "run_times": ["search for the lowest product with the learned potential PET-MAD and D3(BJ) (113 atoms): 449 s on 16 vCPUs (Intel Xeon).", "search for the step's paths with the learned potential PET-MAD and D3(BJ) (113 atoms): 2,266 s on 16 vCPUs (AMD EPYC).", "starts for a second search with the learned potential PET-MAD and D3(BJ) (113 atoms): 446 s on 8 vCPUs (AMD EPYC).", "searches for saddles and their ends with a learned potential, and not DFT (113 atoms): 50 s on one shared H100.", "single points on a second search's paths with the learned potential PET-MAD and D3(BJ) (113 atoms): 79 s on 4 vCPUs (AMD EPYC).", "first guesses at the step's saddles with the learned potential PET-MAD and D3(BJ) (113 atoms): 493 s on 16 vCPUs (AMD EPYC).", "relaxations with a learned potential, and not DFT (113 atoms): 77 s on one shared H100.", "checks of the proposed structures with the learned potential PET-MAD and D3(BJ) (113 atoms): 51 s on 8 vCPUs (AMD EPYC).", "search for adsorbed complexes with the learned potential PET-MAD and D3(BJ), 2 runs (113 atoms): 623 to 657 s each on 16 vCPUs (AMD EPYC, Intel Xeon).", "single points of a molecule or a capped cluster in HSE06-D3(BJ), ωB97M-V, r²SCAN+rVV10, in a triple-zeta basis, in PySCF, 6 runs (2 to 13 atoms): 6 to 95 s each on 8 vCPUs (AMD EPYC).", "CCSD(T) of a molecule or a capped cluster in a triple-zeta basis, with MP2 in a quadruple-zeta one, in PySCF, 5 runs (11 to 13 atoms): 163 to 385 s each on 16 vCPUs (AMD EPYC, Intel Xeon).", "CCSD(T) of a molecule or a capped cluster in a triple-zeta basis, with MP2 in a quadruple-zeta one, in PySCF (2 atoms): 8 s on 8 vCPUs (AMD EPYC)."]}